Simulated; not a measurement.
{"formula": "MgNbZnIn", "space_group": "Pmmm", "property": "optical response and colour of a metal", "method": {"name": "r²SCAN", "program": "dft", "known_error": "In our tests on 21 metals, its reflectance near 633 nm missed the measured one by 4 percentage points in the median, but by 19 to 28 in copper, TiN and AuAl₂, and in an earlier test by 38 in VN."}, "notes": ["The spectrum is that of independent particles, without local fields or spin–orbit coupling. The free electrons' damping isn't calculated, but taken as 0.1 eV. The transitions between bands are smeared by 0.1 eV, and their lifetimes, which would smooth peaks and dips, are left out.", "A reflectance is a flat surface's at normal incidence, and the colour is that of its mirror reflection in daylight. They and ε are means over polarisations. The film is free-standing and has that mean ε, and the sunlight is AM1.5G. The sphere is far smaller than the wavelength, and a value for a range is a mean over photon energy.", "The lowest plasmon is taken as the first energy at which ε₁ rises through zero with an ε₂ under 2, or under 5 if that zero is sharp. The strongest peak of energy loss can lie far higher. Over 8 eV ε₁ often grazes zero, so the plasmon can be many eV wide, and another zero could have counted. Its energy hasn't been tested against measurement."], "values": {"unscreened_plasma_energy_of_free_electrons_eV": 4.16, "least_unscreened_plasma_energy_over_polarisations_eV": 3.99, "polarisation_of_plasmon_and_onset": "along a", "lowest_plasmon_eV": 14.26, "interband_onset_eV": null, "reflectance_percent": {"450 nm": 44, "550 nm": 47, "633 nm": 49, "650 nm": 48}, "permittivity_at_633_nm": {"ε1": 6.5, "ε2": 18}, "interband_ε2": {"0.5 eV": 15, "0.75 eV": 9.4, "1 eV": 13, "1.25 eV": 15, "1.5 eV": 18, "2 eV": 17, "3 eV": 15, "5 eV": 15}, "colour_CIELAB": {"L*": 74, "a*": 1, "b*": 3, "C*": 4}, "sunlight_absorbed_by_an_opaque_piece_percent": 52, "daylight_through_a_10_nm_film_percent": 28, "width_of_hyperbolic_range_eV": 0.0, "absorption_of_a_small_sphere_in_water_um2_per_um3": {"400 to 700 nm": 13, "700 to 1350 nm": 5.3}, "mean_interband_ε2_from_800_to_2500_nm": 14}, "structure": {"cell": {"a": 4.084, "b": 4.179, "c": 4.209}, "sites": [["Mg", "1a", 0, 0, 0], ["Nb", "1g", 0, 0.5, 0.5], ["Zn", "1f", 0.5, 0.5, 0], ["In", "1d", 0.5, 0, 0.5]], "relaxed_in": "r²SCAN", "starting_structure": "a calculated one from the Alexandria database"}, "ground_state": {"method": "r²SCAN", "program": "dft", "energy_above_hull_meV_per_atom": 71, "magnetic_order": "none"}, "notes_on_the_results": {"notes": ["The free electrons' plasma energy is 4.16 eV (4.4 along a, 4.0 along b and 4.0 along c). The plasmon is given for light polarised along a, where the crystal conducts best. That polarisation's ε₁ first rises through zero at 0.89 eV, but with an ε₂ of 17 that is too damped to count as a plasmon. The lowest zero that is sharp, or has little loss, is the plasmon at 14.26 eV.", "Up to 8 eV, the mean ε₂ of the transitions between bands has local peaks of 18 at 1.6 eV and 16 at 5.1 eV. For light polarised along a, the ε₂ of the transitions between bands is already over 1 at 0.3 eV, the lowest energy that is looked at, so no onset is given. A clear window, in which it stays under 1 just above the plasmon, is looked for only where the plasmon lies under 5 eV.", "At 633 nm, by axis, ε is −1.8 + 20i along a, 11 + 18i along b and 10 + 15i along c. Depending on the polarisation, it reflects 55% along a, 47% along b and 43% along c, a contrast of 12 points.", "Between 0.5 and 5 eV, a small sphere of it in water absorbs with its most prominent peak at 0.83 eV, where its cross-section for each volume is 7.0 μm² per μm³ and ε is −3.1 + 9.0i for the polarisation that absorbs most. By 5 eV that cross-section has risen further, to 33. The sphere's plasmon needs ε₁ near −3.5 and a small ε₂.", "From 1.80 eV to 2.39 eV, ε₁ is negative for one polarisation and positive for another, and that is the widest of several such stretches. But to count as hyperbolic it has to be larger in size than ε₂ in both, and no such range is 0.05 eV wide. Within that stretch it comes nearest at 2.16 eV, where ε is −2.7 + 15i along a, 7.1 + 19i along b and 11 + 14i along c."]}, "run_times": {"this_property": ["r²SCAN single point with independent-particle optics (4 atoms, 810 k-points, 405-point k-mesh for the optics, 52 bands, k·p interpolation between the k-points): 27 s on 4 vCPUs (Intel Xeon)."]}}